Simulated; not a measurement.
{"material": "amorphous SiO₂/largely crystalline HfO₂ with an oxide layer of 50% Ge and 50% V, at 3.6×10¹⁴ cations/cm²", "family": "thinner and thicker dipole layers between amorphous silica and largely crystalline hafnia", "design": {"dopant": "V", "codopant": "Ge", "share": 50, "cations": 4}, "added_cations_1e14_per_cm2": {"Ge": 1.81, "V": 1.81}, "method": "Learned potentials made this structure. NEP89 quenched the two films, and PET-MAD relaxed them, and then, with every mass set to 25 u, melted the middle of the stack at 5000 K, held it at 3200 K for 4.5 ps, cooled it to 1400 K in 9 ps and then to 100 K, and relaxed it. r²SCAN at 500 eV (PAW, Γ point, dipole correction) then relaxed it for up to 12 steps, towards 0.12 eV/Å. Atoms tagged 0 stayed where the potentials put them, and those tagged 2 moved as one body. The undoped stacks' and crystalline oxides' values were calculated beforehand in the DFT code, with the same PAW files. A threshold shift is the vacuum step of a blank, which is the same stack with a layer of HfO₂, less this stack's. The blank's layer has as many cations as this one. What HSE06 adds to the blank is taken from a blank with eight. No cell was tested for whether bonds still join the silica to the hafnia.", "check_against_measurements": "At this dose the method failed its check. With La, Al and Y, mean shifts from the blank were 0.165 V off, where predicting no shift gives 0.166, though the three came out in the measured order. From the stack with no layer, which wasn't the check's zero, they were 0.05 V off. The measured values were interpolated or scaled from other doses, and the other elements and quantities are unchecked at this one. No measured shift was compared for Ge. No measured shift was compared for V.", "limits": "There is no silicon channel, gate metal or fixed charge, and the layer was put at the interface by hand. The potentials have no explicit long-range electrostatics. PET-MAD's energies favour large dipoles more than r²SCAN's do, so it probably exaggerates differences between layers. The slab's free faces can set its gap. The melt's height is fixed by an assumed volume for each oxide, which the added thickness mostly repeats.", "note": "This is one small glass. Its step scatters from glass to glass by 0.6 to 1.2 V, depending on the layer, so only the mean of many is a prediction. A state's shares are as the DFT code divides it among the atoms, and another division would give other shares.", "zero_of_the_shifts": "The blank only adds HfO₂ to HfO₂, which should shift nothing, yet its vacuum step lies 0.21 ± 0.05 V from that of the stack with no layer, for an unknown cause. So the zero of these shifts is unsure by about that much, and those from the blank were mostly more negative than the measured ones. This layer's mean shift is negative from the blank and positive from the stack with no layer, so the calculation doesn't show which way it moves a threshold.", "threshold_shift_of_all_cells_V": {"mean": -0.14, "standard_error": 0.072, "cells": 121, "mean_from_the_stack_with_no_layer": 0.063}, "r2SCAN": {"vacuum_step_hafnia_less_silica_eV": -0.764, "slab_gap_eV": 2.041, "highest_filled_state_shares": {"Si": 0.0, "O": 0.94, "Hf": 0.05, "Ge": 0.0, "V": 0.0}, "lowest_empty_state_shares": {"Si": 0.0, "O": 0.22, "Hf": 0.03, "Ge": 0.0, "V": 0.75}, "threshold_shift_V": -0.929, "largest_force_left_eV_per_angstrom": 0.09, "dopants": {"Ge": {"effective_coordination_number": 5.21, "oxygen_bond_angstrom": 1.845, "share_of_its_oxygens_on_Si": 0.22, "share_of_its_oxygens_on_Hf": 0.67}, "V": {"effective_coordination_number": 3.77, "oxygen_bond_angstrom": 1.718, "share_of_its_oxygens_on_Si": 0.22, "share_of_its_oxygens_on_Hf": 0.56}}, "Si_O_Si_bridges": 44, "oxygens_on_one_Si": 8, "O_O_bonds": 0}, "structure_from_the_learned_potentials": {"cell_angstrom": [10.5, 10.5, 28.0], "elements": "Si Si O O O Si O Si Si O O Si O O Si O O O O O O Si O O Si Si Si Si O O O Si O O O O Si O Si O O O O O Si O O O Si O O Si O Si O O Si O O O Si O Si O O O O O Si O Si O Hf O Hf O O O O O O O O O Hf Hf Hf Hf O O O O O O O Hf Hf Hf O O O O O Hf Hf O O O O Hf O Hf O O O Hf O Hf Hf O Hf O O Hf O O O O Hf Hf Hf O Hf O O O O O Hf O Hf O O O O O O O Ge O V V Ge O O O O", "tags": "1101001110111000010010110100001001100010000000110111110001011111001110111111111111212121212221121122212222212222121221221212122121211121211112221111111111111", "positions_angstrom": [[10.062, 4.652, 12.38], [5.752, 7.517, 9.489], [6.332, 1.3, 5.178], [2.775, 5.515, 12.91], [5.314, 8.679, 8.385], [4.929, 1.329, 6.032], [4.284, 2.019, 11.548], [8.254, 3.258, 10.416], [2.262, 8.976, 12.666], [9.841, 3.925, 6.905], [5.666, 3.971, 12.599], [7.23, 0.131, 12.684], [3.112, 1.198, 14.57], [1.359, 10.039, 5.424], [8.41, 9.022, 7.372], [3.289, 8.158, 5.605], [5.456, 6.79, 6.401], [0.346, 6.005, 11.898], [3.045, 9.826, 7.617], [9.927, 9.384, 6.943], [4.533, 6.608, 9.999], [8.284, 3.799, 7.367], [1.796, 1.518, 10.577], [9.773, 10.159, 16.01], [10.483, 0.13, 6.07], [9.638, 9.117, 13.043], [7.74, 1.018, 5.952], [6.879, 6.454, 7.096], [4.402, 2.863, 6.112], [0.426, 1.409, 6.94], [8.822, 0.153, 13.275], [3.821, 6.833, 6.384], [3.861, 0.31, 5.341], [0.342, 9.746, 18.264], [8.673, 4.389, 11.524], [8.003, 7.577, 6.767], [0.567, 2.962, 7.331], [3.082, 6.84, 7.862], [0.499, 2.493, 10.487], [7.867, 2.301, 6.939], [8.279, 9.181, 8.964], [9.19, 0.723, 5.198], [6.716, 6.516, 8.715], [3.444, 5.372, 5.757], [4.472, 10.071, 8.391], [1.948, 3.514, 6.757], [6.517, 1.53, 13.04], [4.091, 0.122, 9.842], [2.856, 9.693, 5.987], [0.72, 9.302, 13.119], [6.774, 2.656, 10.69], [3.448, 5.81, 9.077], [6.637, 8.072, 10.712], [5.766, 2.508, 11.93], [8.104, 3.951, 8.958], [0.556, 2.949, 8.949], [3.469, 4.04, 6.707], [7.472, 8.864, 16.624], [7.447, 10.14, 6.734], [6.602, 9.421, 13.509], [3.037, 5.323, 14.509], [9.391, 2.064, 10.541], [1.941, 6.164, 11.655], [9.762, 4.785, 13.949], [3.98, 4.497, 8.212], [5.157, 0.792, 7.565], [2.318, 5.49, 10.198], [7.308, 10.471, 11.089], [3.241, 0.904, 10.977], [7.414, 4.981, 6.671], [7.909, 9.066, 10.523], [9.131, 8.703, 11.537], [7.858, 5.901, 18.62], [5.244, 8.18, 15.579], [5.711, 9.234, 17.543], [3.297, 8.624, 13.82], [9.453, 2.054, 18.998], [7.948, 3.994, 17.598], [3.789, 2.433, 16.975], [2.695, 6.625, 15.401], [5.828, 5.545, 18.446], [9.505, 5.172, 19.356], [2.358, 9.518, 22.814], [5.708, 8.03, 19.132], [2.356, 2.834, 21.288], [2.129, 3.674, 17.134], [5.855, 8.083, 21.294], [9.515, 8.482, 17.115], [4.106, 6.679, 20.808], [5.736, 2.794, 19.182], [9.357, 9.514, 22.818], [7.606, 9.201, 21.001], [2.355, 1.458, 22.76], [9.184, 7.723, 18.972], [2.576, 5.267, 18.382], [4.108, 0.168, 22.385], [4.209, 6.508, 18.762], [9.193, 4.501, 15.908], [2.356, 6.708, 22.763], [0.606, 9.201, 20.998], [0.609, 6.68, 20.807], [2.264, 9.525, 16.127], [0.606, 3.951, 20.995], [5.856, 2.834, 21.288], [7.607, 0.167, 22.386], [2.354, 4.266, 22.815], [7.605, 6.681, 20.807], [2.198, 7.738, 19.262], [4.105, 1.43, 20.804], [7.607, 5.418, 22.387], [0.609, 1.429, 20.802], [9.356, 2.834, 21.288], [0.337, 4.676, 17.144], [5.858, 4.262, 22.817], [6.031, 0.307, 18.727], [4.106, 5.418, 22.389], [7.608, 1.43, 20.804], [7.089, 7.988, 14.767], [0.607, 5.417, 22.386], [9.357, 6.704, 22.761], [0.749, 1.169, 18.724], [4.107, 3.952, 21.0], [3.738, 8.085, 17.426], [9.356, 8.084, 21.292], [0.802, 7.519, 17.191], [4.11, 9.204, 20.997], [9.356, 1.454, 22.757], [9.722, 2.626, 15.592], [2.358, 8.084, 21.291], [4.301, 1.38, 18.679], [0.607, 0.168, 22.384], [4.646, 5.064, 14.85], [7.508, 2.168, 18.409], [8.56, 6.466, 16.68], [5.856, 9.512, 22.822], [2.671, 10.483, 18.7], [9.357, 4.264, 22.815], [2.276, 2.583, 19.126], [8.74, 1.057, 15.311], [7.381, 1.306, 16.657], [0.626, 6.135, 18.719], [5.858, 1.452, 22.755], [7.607, 3.952, 20.998], [5.854, 6.703, 22.763], [2.301, 4.093, 15.197], [2.226, 7.761, 11.589], [2.892, 10.298, 12.052], [4.471, 0.144, 16.745], [1.992, 8.941, 17.923], [0.598, 3.488, 11.78], [2.964, 0.899, 16.098], [6.148, 4.776, 14.061], [3.451, 8.202, 15.508], [9.043, 8.186, 14.204], [7.232, 3.946, 14.976], [6.836, 6.294, 13.755], [1.403, 1.69, 16.814]]}, "structure_after_r2SCAN": {"cell_angstrom": [10.5, 10.5, 28.0], "elements": "Si Si O O O Si O Si Si O O Si O O Si O O O O O O Si O O Si Si Si Si O O O Si O O O O Si O Si O O O O O Si O O O Si O O Si O Si O O Si O O O Si O Si O O O O O Si O Si O Hf O Hf O O O O O O O O O Hf Hf Hf Hf O O O O O O O Hf Hf Hf O O O O O Hf Hf O O O O Hf O Hf O O O Hf O Hf Hf O Hf O O Hf O O O O Hf Hf Hf O Hf O O O O O Hf O Hf O O O O O O O Ge O V V Ge O O O O", "tags": "1101001110111000010010110100001001100010000000110111110001011111001110111111111111212121212221121122212222212222121221221212122121211121211112221111111111111", "positions_angstrom": [[9.93, 4.527, 12.341], [5.719, 7.495, 9.483], [6.332, 1.3, 5.178], [2.557, 5.419, 12.825], [5.314, 8.679, 8.385], [4.929, 1.329, 6.032], [4.151, 1.96, 11.514], [8.155, 3.152, 10.363], [2.1, 8.892, 12.616], [9.841, 3.925, 6.905], [5.53, 3.966, 12.405], [7.11, 0.125, 12.622], [2.87, 0.984, 14.483], [1.359, 10.039, 5.424], [8.41, 9.022, 7.372], [3.289, 8.158, 5.605], [5.456, 6.79, 6.401], [0.16, 5.869, 11.757], [3.045, 9.826, 7.617], [9.927, 9.384, 6.943], [4.502, 6.584, 9.996], [8.284, 3.799, 7.367], [1.677, 1.387, 10.544], [9.565, 10.041, 16.008], [10.483, 0.13, 6.07], [9.509, 9.077, 13.024], [7.74, 1.018, 5.952], [6.879, 6.454, 7.096], [4.402, 2.863, 6.112], [0.426, 1.409, 6.94], [8.698, 0.112, 13.223], [3.821, 6.833, 6.384], [3.861, 0.31, 5.341], [0.125, 9.544, 18.22], [8.52, 4.205, 11.552], [8.003, 7.577, 6.767], [0.567, 2.962, 7.331], [3.082, 6.84, 7.862], [0.409, 2.399, 10.449], [7.867, 2.301, 6.939], [8.279, 9.181, 8.964], [9.19, 0.723, 5.198], [6.716, 6.516, 8.715], [3.444, 5.372, 5.757], [4.472, 10.071, 8.391], [1.948, 3.514, 6.757], [6.416, 1.541, 12.935], [4.054, 0.08, 9.841], [2.856, 9.693, 5.987], [0.588, 9.28, 13.115], [6.65, 2.567, 10.549], [3.415, 5.799, 9.071], [6.59, 8.049, 10.711], [5.645, 2.473, 11.806], [8.104, 3.951, 8.958], [0.556, 2.949, 8.949], [3.469, 4.04, 6.707], [7.262, 8.709, 16.542], [7.447, 10.14, 6.734], [6.439, 9.458, 13.474], [2.838, 5.183, 14.412], [9.302, 1.963, 10.424], [1.753, 6.095, 11.572], [9.661, 4.708, 13.905], [3.98, 4.497, 8.212], [5.157, 0.792, 7.565], [2.238, 5.466, 10.129], [7.228, 10.447, 11.036], [3.137, 0.814, 10.955], [7.414, 4.981, 6.671], [7.852, 9.045, 10.5], [9.066, 8.673, 11.504], [7.631, 5.74, 18.544], [5.041, 8.038, 15.467], [5.495, 9.036, 17.464], [3.112, 8.451, 13.751], [9.228, 1.869, 18.886], [7.728, 3.842, 17.489], [3.563, 2.238, 16.865], [2.476, 6.458, 15.331], [5.6, 5.332, 18.33], [9.282, 4.99, 19.236], [2.133, 9.287, 22.709], [5.515, 7.803, 19.029], [2.131, 2.603, 21.184], [1.916, 3.477, 17.012], [5.63, 7.852, 21.189], [9.297, 8.319, 17.058], [3.881, 6.449, 20.703], [5.506, 2.593, 19.077], [9.132, 9.283, 22.714], [7.38, 8.971, 20.897], [2.13, 1.227, 22.656], [8.943, 7.551, 18.899], [2.371, 5.058, 18.273], [3.883, -0.062, 22.281], [3.998, 6.294, 18.657], [8.991, 4.385, 15.83], [2.131, 6.477, 22.659], [0.381, 8.97, 20.894], [0.384, 6.45, 20.702], [2.029, 9.331, 16.049], [0.381, 3.72, 20.891], [5.631, 2.604, 21.184], [7.382, -0.064, 22.282], [2.129, 4.036, 22.71], [7.379, 6.451, 20.703], [1.981, 7.535, 19.156], [3.88, 1.2, 20.7], [7.382, 5.187, 22.282], [0.384, 1.199, 20.698], [9.131, 2.603, 21.183], [0.138, 4.501, 17.045], [5.632, 4.032, 22.713], [5.801, 0.099, 18.632], [3.881, 5.187, 22.285], [7.382, 1.199, 20.699], [6.881, 7.95, 14.659], [0.382, 5.186, 22.282], [9.132, 6.474, 22.657], [0.522, 0.977, 18.624], [3.882, 3.721, 20.896], [3.539, 7.891, 17.334], [9.131, 7.853, 21.188], [0.574, 7.335, 17.094], [3.884, 8.973, 20.892], [9.131, 1.223, 22.652], [9.499, 2.506, 15.497], [2.132, 7.853, 21.187], [4.082, 1.188, 18.574], [0.382, -0.062, 22.28], [4.463, 4.972, 14.692], [7.285, 2.028, 18.298], [8.371, 6.319, 16.61], [5.631, 9.281, 22.718], [2.446, 10.299, 18.589], [9.132, 4.034, 22.711], [2.049, 2.381, 19.02], [8.544, 0.92, 15.27], [7.133, 1.167, 16.555], [0.418, 5.932, 18.609], [5.632, 1.221, 22.651], [7.382, 3.721, 20.894], [5.628, 6.472, 22.659], [2.141, 3.922, 15.087], [1.989, 7.697, 11.521], [2.802, 10.177, 12.0], [4.24, -0.058, 16.656], [1.764, 8.752, 17.836], [0.47, 3.357, 11.765], [2.734, 0.699, 16.018], [5.97, 4.76, 13.888], [3.24, 8.032, 15.441], [8.861, 8.135, 14.146], [7.051, 3.94, 14.813], [6.616, 6.297, 13.583], [1.168, 1.505, 16.703]]}, "run_times": ["melt and quench of 2 cells with the learned potential PET-MAD, 64 runs (157 atoms): 1,964 to 4,456 s each on 4 vCPUs (AMD EPYC, Intel Xeon).", "r²SCAN relaxation, 128 runs (157 atoms): 90 to 927 s each on 16 vCPUs (AMD EPYC, Intel Xeon).", "HSE06 single point, 4 runs (157 atoms): 409 to 701 s each on 16 vCPUs (AMD EPYC)."]}